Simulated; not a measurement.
{"formula": "Ge4TeSe3", "space_group": "R3m", "property": "a calculation that gave no result", "of": {"calculation": "a search for hops in a learned potential", "settings": {"ion": "Ge", "by": "vacancy"}}, "method": {"name": "a search for hops in a learned potential, for the crystal as relaxed in r²SCAN+rVV10", "program": "UPET 0.3.1, and the DFT code"}, "notes": ["The remaining notes are on the crystal's structure and ground state.", "The ground state's two gaps alone don't show whether spin–orbit coupling has inverted the bands.", "With spin–orbit coupling a gap in r²SCAN+rVV10 is usually too narrow, unless the bands are inverted, so it needn't be nearer the real one than the gap without."], "caution": "The crystal's structure or ground state is in some doubt; see the notes after the results.", "structure": {"cell": {"a": 7.955, "c": 10.702}, "sites": [["Ge", "3a", 0, 0, 0], ["Ge", "9b", 0.1599, 0.8401, 0.3338], ["Te", "3a", 0, 0, 0.5296], ["Se", "9b", 0.1672, 0.8328, 0.8763]], "relaxed_in": "r²SCAN+rVV10", "starting_structure": "an ordered model of a disordered alloy, made by putting other elements into a structure from the Materials Project or the Crystallography Open Database and relaxing it with the learned potential PET-OMat"}, "ground_state": {"method": "r²SCAN+rVV10", "program": "dft", "energy_above_hull_meV_per_atom": 65, "magnetic_order": "none"}, "notes_on_the_results": {"notes": ["No barrier is given for Ge by vacancies, since the search in the learned potential failed to reach the saddle of a hop that may decide the barrier, and a second search, in PET-OMat, gave no sound path either. So DFT had no sound path to calculate. The search ran in the learned potential PET-MAD, in a supercell of 64 atoms that repeats every 11.6 Å, with the crystal's lattice held. The vacancy and its saddles were then relaxed again in a cell of 256 atoms (19.7 Å), whose energies are given. The potential has no notion of charge. The vacancy is lowest at Ge1. It is 0.26 eV higher at Ge2. Energies are counted from the vacancy's lowest form. The vacancy's lowest hops are one from Ge2 to Ge2, of 3.82 Å along a, with its saddle at 1.41 eV; one from Ge2 to Ge2, of 4.25 Å along ⟨1 −1 2⟩, at 1.50 eV; one from Ge2 to Ge2, of 4.14 Å along a, at 1.59 eV; one from Ge1 to Ge1, of 5.82 Å along ⟨−1 1 1⟩, at 1.78 eV; one from Ge2 to Ge2, of 5.82 Å along ⟨−1 1 1⟩, at 1.79 eV. Of 9 candidate hops, 5 were followed to a saddle. As the potential relaxes them, without DFT, the hops that it followed to a saddle cross the crystal in all three directions at 1.50 eV, which is at best an upper limit. That figure doesn't count as a value. Halfway along, and roughly relaxed by the potential in the smaller cell, one hop whose saddle wasn't reached lies at 1.11 eV. The search broke down there, so that is no result. Its band had its highest image at 1.16 eV when given up, which is no result either. The search was then repeated with PET-OMat as the potential. As the potential relaxes them, without DFT, the hops that it followed to a saddle cross the crystal in the ab plane at 0.87 eV, which is at best an upper limit. That figure doesn't count as a value. Halfway along, and roughly relaxed by the potential in the smaller cell, 2 hops whose saddles weren't reached lie at 0.87 eV and 0.87 eV. The search broke down there, so that is no result. Their bands had their highest images at 1.10 eV and 16.75 eV when given up, which is no result either. Every barrier, place, length and energy here, but the perfect crystal's, comes from structures that the learned potential relaxed and DFT didn't. Fixed settings of the search for hops, unless a run says otherwise: BFGS relaxes the defect's forms to 0.015 eV/Å or for 150 steps, whichever comes first. A band starts with 5 to 9 images between its ends, and has springs of 1 eV/Å² and the improved tangent. FIRE moves it to 0.3 eV/Å or for 25 steps, and then, with its top image climbing and looser limits for the others, to 0.04 eV/Å or for 80 steps. A band that passes a resting place is split there. A top image that hasn't settled is then moved on its own, by BFGS. A hop is given up if its ends relax to other places, if over 0.12 eV/Å is left on its top image, or if an atom jumps over 2.2 Å between images. In a larger cell BFGS relaxes each form and saddle to 0.01 eV/Å or for 110 steps, with a saddle kept from moving along its band. Any band still running 120 minutes into the search is stopped, and so is any relaxation at 180 minutes. Within one search, any second potential only recalculates the energies, with no atom moved, and its figures aren't given here.", "The remaining notes are on the crystal's structure and ground state.", "In r²SCAN+rVV10, a gap as narrow as this crystal's is often half the real one, or less."]}, "run_times": {"this_calculation": ["The learned potential PET-MAD, relaxations and nudged elastic bands for a vacancy's hops (63 atoms, at least 5 paths, minima and saddles relaxed again with 255 atoms): 14 min on 16 vCPUs (AMD EPYC).", "The learned potential PET-OMat, relaxations and nudged elastic bands for a vacancy's hops (63 atoms, at least 4 paths, minima and saddles relaxed again with 255 atoms): 3.6 min on 16 vCPUs (AMD EPYC).", "Together these used 4.7 vCPU-hours."]}}